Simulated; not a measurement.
{"formula": "ZnMnCr2O6", "space_group": "R3", "property": "relaxed structure and formation energy", "method": {"name": "r²SCAN+U (U = 1.7 eV on Mn and 1 eV on Cr)", "program": "dft", "known_error": "On oxides and halides with a U in our tests, it missed measured formation enthalpies by 0.03 eV per atom and volumes by 1% on average. Its competing phases and elements may have used one too. Put on one zero, their energies agreed within 0.13 meV per atom in nine of ten, but about one magnetic run in fifty ended in another state."}, "notes": ["A learned potential took the relaxation's first steps, and DFT finished it. No distortion of lower symmetry was looked for, except any that an order of spins or orbitals brings, so the crystal may be unstable against one.", "The hull is built from a list of measured and predicted phases of these elements, in the same method. Most of those were relaxed by a learned potential and then loosely by DFT, which in a few left the potential's cell as it was.", "The energies of the metals with a U, and of O₂, F₂ and Cl₂, each have a shift that is fitted to measured formation enthalpies.", "A label such as Cr1 counts that element's sites, in the structure's order.", "The formation energy is relative to hcp Zn, Mn's fitted energy, Cr's fitted energy and O₂'s fitted energy.", "Our list of phases has no other structure of this formula, so none was compared.", "In our tests on oxides, the gap in r²SCAN with a U missed measured ones by 0.5 eV on average, and was about as often too wide as too narrow.", "r²SCAN+U can choose the wrong magnetic order, or give one to a crystal that really has none."], "values": {"formation_energy_eV_per_atom": -2.086, "energy_above_hull_meV_per_atom": 48, "band_gap_eV": 1.55, "gap_is_direct": false, "least_direct_gap_eV": 1.63, "density_g_per_cm3": 5.45, "volume_Å3_per_atom": 9.76, "magnetic_order": "ferromagnetic", "kind_of_order_is_decided_in_this_method": true, "net_moment_μB_per_formula_unit": 9.0, "dimensions_of_bonding": 3, "is_polar": true, "nearest_neighbours_Å": {"Mn–O": 1.91, "Cr–O": 1.97, "Zn–O": 1.97}, "neighbours": {"Zn": "6 O (3 at 1.97 and 3 at 2.27 Å) [ZnO₆ octahedron, uneven bonds, angles 74 to 108°]", "Mn": "6 O (3 at 1.91 and 3 at 1.94 Å) [MnO₆ octahedron, angles 81 to 100°]", "Cr1": "6 O (3 at 1.97 and 3 at 2.03 Å) [CrO₆ octahedron, angles 77 to 100°]", "Cr2": "6 O (3 at 1.97 and 3 at 2.00 Å) [CrO₆ octahedron, angles 82 to 98°]", "O1": "1 Mn at 1.94 Å, 1 Zn at 1.97 Å and 2 Cr at 1.97 and 2.03 Å", "O2": "1 Mn at 1.91 Å, 2 Cr at 1.97 and 2.00 Å and 1 Zn at 2.27 Å"}, "shortest_distances_of_other_pairs_Å": {"Mn–Cr": 2.68, "Zn–Cr": 2.84, "Zn–Mn": 3.5, "Cr–Cr": 3.6}, "lowest_mixture_of_other_formulas": [{"formula": "ZnCr2O4", "space_group": "Fd-3m", "share_of_atoms": 0.7, "formation_energy_eV_per_atom": -2.261, "structure_is_from": "the Materials Project"}, {"formula": "MnO2", "space_group": "P4_2/mnm", "share_of_atoms": 0.3, "formation_energy_eV_per_atom": -1.836, "structure_is_from": "the Materials Project"}], "energy_above_that_mixture_meV_per_atom": 48}, "structure": {"cell": {"a": 4.999, "c": 13.525}, "sites": [["Zn", "3a", 0, 0, 0], ["Mn", "3a", 0, 0, 0.4803], ["Cr", "3a", 0, 0, 0.2822], ["Cr", "3a", 0, 0, 0.7903], ["O", "9b", 0.0161, 0.2998, 0.3861], ["O", "9b", 0.0205, 0.674, 0.5468]], "relaxed_in": "r²SCAN+U (U = 1.7 eV on Mn and 1 eV on Cr)", "before_relaxation": {"source": "a calculated one from the Alexandria database", "space_group": "R3", "cell": {"a": 5.088, "c": 13.758}, "sites": [["Zn", "3a", 0, 0, 0], ["Mn", "3a", 0, 0, 0.4803], ["Cr", "3a", 0, 0, 0.2818], ["Cr", "3a", 0, 0, 0.7898], ["O", "9b", 0.0155, 0.2993, 0.3859], ["O", "9b", 0.022, 0.6742, 0.5468]]}}, "notes_on_the_results": {"notes": ["Through its 6 O, Zn shares a face with 1 Cr, edges with 3 Cr, and corners with 6 Mn and 3 Cr. Through its 6 O, Mn shares a face with 1 Cr, edges with 3 Cr, and corners with 6 Zn and 3 Cr. Through its 6 O, Cr1 shares a face with 1 Mn, edges with 3 Zn, and corners with 3 Mn and 6 Cr (Cr–O–Cr 130 to 138°). Through its 6 O, Cr2 shares a face with 1 Zn, edges with 3 Mn, and corners with 3 Zn and 6 Cr (Cr–O–Cr 130 to 138°).", "Occupations of the d shells' natural orbitals, out of 1 for each spin, with U = 1 eV on Cr and 1.7 eV on Mn: Mn, majority 1.00, 0.99 × 2, 0.54 × 2 and minority 0.30 × 2, 0.12, 0.10 × 2; Cr1, majority 0.98, 0.96 × 2, 0.32 × 2 and minority 0.23 × 2, 0.10, 0.08 × 2; Cr2, majority 0.97 × 3, 0.32 × 2 and minority 0.23 × 2, 0.09 × 3.", "The band gap is indirect, from a point near k = (0.37, −0.07, 0.28) to the zone-boundary point k = (0, 0.5, 1). Both edges of the gap belong to the majority spin. The least direct gap within one spin lies at the zone-boundary point k = (0, 0.5, 1). Here k is in the reciprocal axes of the conventional cell."]}, "run_times": {"relaxation_and_ground_state": ["The learned potential PET-OMat, first guess at the structure, which DFT may not use (10 atoms): 12 s on 4 vCPUs (AMD EPYC).", "r²SCAN+U single point, 12 runs: from 9 s (10 atoms, 98 k-points, light settings) to 42 s (10 atoms, 432 k-points, spin-polarised) on 4 vCPUs (AMD EPYC), summing to 3.1 min.", "r²SCAN+U single point, 11 runs (spin-polarised): from 11 s (20 atoms, 64 k-points, light settings) to 33 s (20 atoms, 256 k-points) on 16 vCPUs (AMD EPYC), summing to 2.9 min.", "r²SCAN+U relaxation, 4 runs (spin-polarised): from 11 s (10 atoms, 98 k-points, 6 steps) to 62 s (40 atoms, 30 k-points, 5 steps) on 16 vCPUs (AMD EPYC), summing to 1.7 min.", "r²SCAN+U single point with band energies, 2 runs (10 atoms, 8×8×8 k-mesh, spin-polarised): 17 s (bands at 114 k-points) and 17 s (bands at 29 k-points) on 16 vCPUs (AMD EPYC).", "Together these used 97 vCPU-minutes."]}}